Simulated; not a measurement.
{"series": "Ions by the loss of H from AlH(NH2)ₙ, in the gas", "what_changes": "the number of NH2 ligands, n", "about": "These values are gathered from the members' own records, and the series may have further members that aren't given here. A pair of members is compared in the methods that have both. The methods disagree on it if two put it in opposite orders, each by more than any stated margin, and it's otherwise too close to tell if one is within that margin. Signs are counted likewise. A percentage is null where the mean size is within the margin. Agreement between methods doesn't show that they're right.", "quantities": [{"quantity": "the threshold at 0 K of dissociative attachment, with the electron on what is lost, in eV", "methods_and_checks": ["A threshold is the least energy that an electron has to bring for the parts at rest, with no barrier or resonance calculated, and a negative one means that the step gives out energy. Single points in PySCF, in a triple-zeta basis with diffuse functions (quadruple zeta for CCSD(T)), on ωB97X-D3(BJ) structures, with a shared spin–orbit shift and, unless the value is vertical, zero-point energy. A member may never have been made. Each ion has the lowest form that any start reached. Other isomers weren't searched for, and may lie lower. Thresholds of attachment aren't checked against measurements."], "members": [{"member": "e⁻ + AlH → Al + H⁻", "ωB97M-V": 2.35, "PBE0-D3(BJ)": 2.3, "r²SCAN-D4": 2.22, "B2GP-PLYP-D3(BJ)": 2.45, "CCSD(T)": 2.34}, {"member": "e⁻ + AlH(NH2) → Al(NH2) + H⁻", "ωB97M-V": 0.84, "PBE0-D3(BJ)": 1.21, "r²SCAN-D4": 1.31, "B2GP-PLYP-D3(BJ)": 1.23, "CCSD(T)": 1.02}, {"member": "e⁻ + AlH(NH2)2 → Al(NH2)2 + H⁻", "ωB97M-V": 3.06, "PBE0-D3(BJ)": 2.93, "r²SCAN-D4": 2.87, "B2GP-PLYP-D3(BJ)": 3.13, "CCSD(T)": 3.01}], "agreement": {"margin": 0.05, "all methods": {"on_each_member's_sign": {"agree": 3, "disagree": 0}, "on_each_pair's_order": {"agree": 3, "disagree": 0}}, "PBE0-D3(BJ) against ωB97M-V": {"on_each_member's_sign": {"agree": 3, "disagree": 0}, "on_each_pair's_order": {"agree": 3, "disagree": 0}, "mean_difference": 0.0633, "mean_absolute_difference_as_percent_of_the_mean_size": 8.8, "mean_absolute_difference_in_changes_between_members_as_percent_of_their_mean_size": 22.5}, "r²SCAN-D4 against ωB97M-V": {"on_each_member's_sign": {"agree": 3, "disagree": 0}, "on_each_pair's_order": {"agree": 3, "disagree": 0}, "mean_difference": 0.05, "mean_absolute_difference_as_percent_of_the_mean_size": 12.6, "mean_absolute_difference_in_changes_between_members_as_percent_of_their_mean_size": 29.7}, "B2GP-PLYP-D3(BJ) against ωB97M-V": {"on_each_member's_sign": {"agree": 3, "disagree": 0}, "on_each_pair's_order": {"agree": 3, "disagree": 0}, "mean_difference": 0.187, "mean_absolute_difference_as_percent_of_the_mean_size": 9.0, "mean_absolute_difference_in_changes_between_members_as_percent_of_their_mean_size": 14.4}, "CCSD(T) against ωB97M-V": {"on_each_member's_sign": {"agree": 3, "disagree": 0}, "on_each_pair's_order": {"agree": 3, "disagree": 0}, "mean_difference": 0.04, "mean_absolute_difference_as_percent_of_the_mean_size": 3.8, "mean_absolute_difference_in_changes_between_members_as_percent_of_their_mean_size": 10.4}}}, {"quantity": "the threshold at 0 K of dissociative ionisation, in eV", "methods_and_checks": ["A threshold is the least energy that an electron has to bring for the parts at rest, with no barrier or resonance calculated, and a negative one means that the step gives out energy. Single points in PySCF, in a triple-zeta basis with diffuse functions (quadruple zeta for CCSD(T)), on ωB97X-D3(BJ) structures, with a shared spin–orbit shift and, unless the value is vertical, zero-point energy. A member may never have been made. Each ion has the lowest form that any start reached. Other isomers weren't searched for, and may lie lower. The check that follows covers only the members that are marked as within it. On 16 measured thresholds of dissociative ionisation (of halomethanes, three hydrides and three carbonyls), ωB97M-V is off by a mean of 0.25 eV (2.1%), which passes the limit of 3% that was set beforehand, as do its trends."], "members": [{"member": "e⁻ + AlH → Al⁺ + H + 2 e⁻", "ωB97M-V": 8.77, "PBE0-D3(BJ)": 8.97, "r²SCAN-D4": 9.06, "B2GP-PLYP-D3(BJ)": 8.84, "CCSD(T)": 9.02}, {"member": "e⁻ + AlH(NH2) → Al(NH2)⁺ + H + 2 e⁻", "ωB97M-V": 10.09, "PBE0-D3(BJ)": 10.14, "r²SCAN-D4": 10.19, "B2GP-PLYP-D3(BJ)": 10.08, "CCSD(T)": 10.22}, {"member": "e⁻ + AlH(NH2)2 → Al(NH2)2⁺ + H + 2 e⁻", "ωB97M-V": 10.3, "PBE0-D3(BJ)": 10.23, "r²SCAN-D4": 10.31, "B2GP-PLYP-D3(BJ)": 10.25, "CCSD(T)": 10.38}], "agreement": {"margin": 0.05, "all methods": {"on_each_member's_sign": {"agree": 3, "disagree": 0}, "on_each_pair's_order": {"agree": 3, "disagree": 0}}, "PBE0-D3(BJ) against ωB97M-V": {"on_each_member's_sign": {"agree": 3, "disagree": 0}, "on_each_pair's_order": {"agree": 3, "disagree": 0}, "mean_difference": 0.06, "mean_absolute_difference_as_percent_of_the_mean_size": 1.1, "mean_absolute_difference_in_changes_between_members_as_percent_of_their_mean_size": 17.6}, "r²SCAN-D4 against ωB97M-V": {"on_each_member's_sign": {"agree": 3, "disagree": 0}, "on_each_pair's_order": {"agree": 3, "disagree": 0}, "mean_difference": 0.133, "mean_absolute_difference_as_percent_of_the_mean_size": 1.4, "mean_absolute_difference_in_changes_between_members_as_percent_of_their_mean_size": 18.3}, "B2GP-PLYP-D3(BJ) against ωB97M-V": {"on_each_member's_sign": {"agree": 3, "disagree": 0}, "on_each_pair's_order": {"agree": 3, "disagree": 0}, "mean_difference": 0.00333, "mean_absolute_difference_as_percent_of_the_mean_size": 0.4, "mean_absolute_difference_in_changes_between_members_as_percent_of_their_mean_size": 7.8}, "CCSD(T) against ωB97M-V": {"on_each_member's_sign": {"agree": 3, "disagree": 0}, "on_each_pair's_order": {"agree": 3, "disagree": 0}, "mean_difference": 0.153, "mean_absolute_difference_as_percent_of_the_mean_size": 1.6, "mean_absolute_difference_in_changes_between_members_as_percent_of_their_mean_size": 11.1}}}, {"quantity": "the threshold at 0 K of dissociative attachment, with the electron on what remains, in eV", "methods_and_checks": ["A threshold is the least energy that an electron has to bring for the parts at rest, with no barrier or resonance calculated, and a negative one means that the step gives out energy. Single points in PySCF, in a triple-zeta basis with diffuse functions (quadruple zeta for CCSD(T)), on ωB97X-D3(BJ) structures, with a shared spin–orbit shift and, unless the value is vertical, zero-point energy. A member may never have been made. Each ion has the lowest form that any start reached. Other isomers weren't searched for, and may lie lower. Thresholds of attachment aren't checked against measurements."], "members": [{"member": "e⁻ + AlH → Al⁻ + H", "ωB97M-V": 2.8, "PBE0-D3(BJ)": 2.38, "r²SCAN-D4": 2.32, "B2GP-PLYP-D3(BJ)": 2.66, "CCSD(T)": 2.62}, {"member": "e⁻ + AlH(NH2)2 → Al(NH2)2⁻ + H", "ωB97M-V": 2.7, "PBE0-D3(BJ)": 2.57, "r²SCAN-D4": 2.67, "B2GP-PLYP-D3(BJ)": 2.69, "CCSD(T)": 2.64}], "agreement": {"margin": 0.05, "all methods": {"on_each_member's_sign": {"agree": 2, "disagree": 0}, "on_each_pair's_order": {"agree": 0, "disagree": 1}}, "PBE0-D3(BJ) against ωB97M-V": {"on_each_member's_sign": {"agree": 2, "disagree": 0}, "on_each_pair's_order": {"agree": 0, "disagree": 1}, "mean_difference": -0.275, "mean_absolute_difference_as_percent_of_the_mean_size": 10.0, "mean_absolute_difference_in_changes_between_members_as_percent_of_their_mean_size": 290.0}, "r²SCAN-D4 against ωB97M-V": {"on_each_member's_sign": {"agree": 2, "disagree": 0}, "on_each_pair's_order": {"agree": 0, "disagree": 1}, "mean_difference": -0.255, "mean_absolute_difference_as_percent_of_the_mean_size": 9.3, "mean_absolute_difference_in_changes_between_members_as_percent_of_their_mean_size": 450.0}, "B2GP-PLYP-D3(BJ) against ωB97M-V": {"on_each_member's_sign": {"agree": 2, "disagree": 0}, "on_each_pair's_order": {"agree": 0, "disagree": 0, "too_close_to_tell": 1}, "mean_difference": -0.075, "mean_absolute_difference_as_percent_of_the_mean_size": 2.7, "mean_absolute_difference_in_changes_between_members_as_percent_of_their_mean_size": 130.0}, "CCSD(T) against ωB97M-V": {"on_each_member's_sign": {"agree": 2, "disagree": 0}, "on_each_pair's_order": {"agree": 0, "disagree": 0, "too_close_to_tell": 1}, "mean_difference": -0.12, "mean_absolute_difference_as_percent_of_the_mean_size": 4.4, "mean_absolute_difference_in_changes_between_members_as_percent_of_their_mean_size": 120.0}}}]}